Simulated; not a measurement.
{"formula": "FeAs2O7", "space_group": "C2", "property": "electric field gradients and quadrupole couplings", "method": {"name": "r²SCAN+U (U = 2.5 eV on Fe)", "program": "dft", "known_error": "In our tests on 74 crystals, none a known magnet or with a U, 83 quadrupole couplings lay typically 10% from the measured ones, but small ones can be far off, and in four salts with nearly degenerate d orbitals Fe's Mössbauer splittings were mostly 1.6 to 3 times too large."}, "notes": ["The gradients are for atoms at rest. Vzz is the tensor's principal value of largest size. A coupling is the size of eQVzz/h, for the isotope's tabulated quadrupole moment Q (Stone, IAEA, INDC(NDS)-0833, 2021). A site's number counts its element's sites in the structure's order.", "The gradients are those of the magnetic state, whose order, uneven filling of the orbitals or slight distortion can give a site a gradient or an asymmetry that the structure's symmetry forbids. Where it makes a site's atoms differ, the largest is given. An NQR line leaves out the hyperfine field of that order, which would split it.", "The remaining notes are on the crystal's structure and ground state.", "r²SCAN+U can choose the wrong magnetic order, or give one to a crystal that really has none."], "caution": "Some of these results are doubtful; see the notes after them.", "values": {"sites": {"Fe": {"Vzz_1e21_V_per_m2": -0.52, "asymmetry": 0.5}, "As": {"Vzz_1e21_V_per_m2": 9.8, "asymmetry": 0.14, "Vzz_axis": "towards a neighbouring O", "isotope": "75As", "quadrupole_coupling_size_MHz": 73.7, "highest_NQR_line_MHz": 36.9}, "O1": {"Vzz_1e21_V_per_m2": 15.1, "asymmetry": 0.6, "isotope": "17O", "quadrupole_coupling_size_MHz": 9.37, "highest_NQR_line_MHz": 2.65}, "O2": {"Vzz_1e21_V_per_m2": 13.9, "asymmetry": 0.64, "isotope": "17O", "quadrupole_coupling_size_MHz": 8.61, "highest_NQR_line_MHz": 2.42}, "O3": {"Vzz_1e21_V_per_m2": 15.4, "asymmetry": 0.2, "isotope": "17O", "quadrupole_coupling_size_MHz": 9.51, "highest_NQR_line_MHz": 2.83}, "O4": {"Vzz_1e21_V_per_m2": 13.4, "asymmetry": 0.81, "isotope": "17O", "quadrupole_coupling_size_MHz": 8.3, "highest_NQR_line_MHz": 2.27}}}, "structure": {"cell": {"a": 6.651, "b": 8.015, "c": 4.711, "beta": 102.81}, "sites": [["Fe", "2a", 0, 0, 0], ["As", "4c", 0.2106, 0.3533, 0.4066], ["O", "2b", 0, 0.4515, 0.5], ["O", "4c", 0.1114, 0.8259, 0.2823], ["O", "4c", 0.1405, 0.1638, 0.2783], ["O", "4c", 0.2426, 0.9906, 0.8434]], "relaxed_in": "r²SCAN+U (U = 2.5 eV on Fe)", "starting_structure": "a calculated one from the Alexandria database"}, "ground_state": {"method": "r²SCAN+U", "program": "dft", "energy_above_hull_meV_per_atom": 119, "magnetic_order": "ferromagnetic"}, "notes_on_the_results": {"notes": ["Among the atoms of As, Vzz lies along 2 different directions.", "By Löwdin's projections, As's p orbital along the axis of Vzz holds 0.64 electrons, and the two across it 0.65 each on average. These counts move charge from anions to cations, so they compare only between sites with like neighbours, and to about 0.03 electron. In our tests an imbalance of under 0.2 electron followed the gradient poorly.", "At Fe, O1, O2, O3 and O4, a coarser mesh of k-points may change the gradient by up to a quarter, or by 0.04 × 10²¹ V/m² where it is small.", "Where the asymmetry is near 1, Vzz's sign and axis say little.", "The remaining notes are on the crystal's structure and ground state.", "The electrons with a U may settle in several states, and this is the lowest that a search found in this cell.", "The crystal comes out as a metal with its U, which suits insulators: a U favours moments, and an order of charges or orbitals that would open a gap can be missed."]}, "run_times": {"this_property": ["r²SCAN+U single point with electric field gradients, 2 runs (10 atoms, spin-polarised): 96 s (1,536 k-points) and 3.9 min (3,360 k-points) on 16 vCPUs.", "r²SCAN+U single point (10 atoms, 768 k-points, spin-polarised): 58 s on 16 vCPUs (AMD EPYC).", "Together these used 1.7 vCPU-hours."]}}